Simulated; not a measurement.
{"property": "adsorption energy", "adsorbate": "SiPh(OMe)3", "adsorbate_name": "trimethoxy(phenyl)silane", "adsorbate_formula": "C9H14O3Si", "surface": "TiN(111), with a full layer of O in the places of the next N, and H on one O in three", "series": ["Adsorption of SiPh(OMe)3 on the metals, nitrides and oxides that meet in selective deposition, changing the surface", "Adsorption of SiPh(OMe)3 on TiN(111), changing how the surface is ended"], "definition": "The energy of the slab with one adsorbate, less those of the relaxed clean slab and the free adsorbate, so that a negative one means binding. It has no zero-point, thermal or spin–orbit term.", "method": "Plane-wave PAW DFT, with a dipole correction and Gaussian smearing of 0.2 eV, extrapolated to none. r²SCAN+rVV10 relaxed the slabs at a cutoff of 570 eV with a shifted 2×2 mesh, and their energies are single points with a shifted 3×3 mesh. rev-vdW-DF2 and vdW-DF2 each relaxed the lowest structure and its references again, with no search of its own (so a looser form may be lower in it) and with the slab scaled to its own lattice, at 510 eV (570 for vdW-DF2). The free adsorbate is in a box, at Γ with 0.01 eV of smearing, relaxed from a conformer that the learned potential OrbMol chose. The DFT code's cutoffs are the middle of a smooth edge, and its single points have its search for lower electronic states. The slab's runs have no spin.", "slab": "The slab was cut from the bulk crystal, with 7 atomic layers, of which 4 are Ti. The lowest 3 are held at the bulk's places. A held layer of O covers its back. Its pattern was then repeated in a wider cell. Its cell has 84 Ti, 63 N, 42 O and 7 H, and one adsorbate on one side, which is 0.62 per nm².", "search": "The learned potential PET-MAD with D3 and another learned potential proposed poses from 240 starts and 60 further moves. DFT took a few steps in 10 trials, and went on to relax 3. The search was for the whole molecule, and didn't look for its reactions, whose products may lie much lower. Starts were put in contact, so a barrier may lie between the gas and a structure here.", "known_errors": "This sort of face wasn't checked against measurements. On others r²SCAN+rVV10 mostly bound small adsorbates too strongly, with mean errors of 23% for atoms, radicals and CO on bare metals, 31% for other molecules there and 41% on bare conducting compounds. Against the RPA on its own structures, on Cu, Ru, Mo and TiN, r²SCAN+rVV10 bound molecules more strongly by 0.42 eV on average (44%, in 38 cases), and atoms and radicals by 0.45 eV (12%, in 17). rev-vdW-DF2 did so by 21% and 13%. In 70 random cases, two searches that were at least as thorough as this one differed by over 0.05 eV in five (by up to 1.2 eV, or about 50%), and in a sixth only one of them found a minimum with the molecule whole. So a lower structure is missed in a few per cent or more. In 25 cases, 1.3 to 2 times the area moved the energy by 0.02 eV on average (1%), and 0.19 at most. On ten metallic faces two more held layers moved CO's and O's energies by 0.06 eV on average (2%), and by 0.13 at most.", "notes": ["The full, ordered layer is an idealised ending."], "adsorption_energy_eV": {"r²SCAN+rVV10": -1.41, "rev-vdW-DF2": -1.25, "vdW-DF2": -1.19}, "agreement": "The 3 functionals agree on the sign. They span 0.22 eV, or 16% of r²SCAN+rVV10's value.", "log10_of_the_desorption_rate_per_s": {"about": "Only an estimate, which takes the binding energy for the barrier. Its prefactor of 1e16 per second is assumed, and could be off by two or three powers of ten. Each 0.1 eV of error in the energy is about another, and r²SCAN+rVV10 mostly binds too strongly, so the true rate is probably higher, and may lie outside the range. A reaction may come first.", "150 °C": {"r²SCAN+rVV10": -1, "range_over_the_functionals": [-1, 2]}, "300 °C": {"r²SCAN+rVV10": 4, "range_over_the_functionals": [4, 6]}}, "in_r²SCAN+rVV10": {"geometry": {"about": "A bond here is a distance within 0.4 Å of the sum of two covalent radii, or 0.3 Å with H.", "binding": "No atom of it is within bonding distance of the surface. It accepts 2 hydrogen bonds.", "hydrogen_bonds_ang": [{"surface O–H···O": 1.76}, {"surface O–H···O": 1.81}], "height_of_its_lowest_O_over_the_outermost_O_ang": 2.52, "its_most_changed_bonds_free_and_adsorbed_ang": {"C–O": [[1.42, 1.438], [1.422, 1.44], [1.419, 1.42]], "Si–O": [[1.626, 1.64], [1.629, 1.641], [1.637, 1.648]]}, "largest_move_in_the_slab_but_for_H_ang": {"O": 0.04}, "shortest_distance_to_its_periodic_images_ang": 5.24}, "parts_of_the_energy_eV": {"straining_the_slab": 0.12, "straining_the_adsorbate": 0.1, "between_its_periodic_images_without_the_slab": 0.0, "joining_the_two_in_those_shapes": -1.63}, "rVV10's_term_within_the_whole_eV": -0.75, "bader_charges_e": {"net_on_the_adsorbate's_atoms": 0.08, "at_its_closest_bonds_before_and_after": {"surface H (which had bonds to 1 O)": [0.61, 0.65], "adsorbate O (which had bonds to 1 C and 1 Si)": [-1.42, -1.41]}}, "dipole_of_the_free_adsorbate_debye": 0.9, "work_function_clean_and_covered_eV": [3.53, 3.14], "structure": {"about": "In Å, from the slab's nearest atom, with z along the outward normal.", "cell_ang": [[13.688, 0.0, 0.0], [-6.844, 11.855, 0.0], [0.0, 0.0, 34.0]], "adsorbate": ["Si -1.46 1.77 2.15", "C 1.09 2.98 2.05", "C 1.96 4.06 2.07", "C 1.47 5.36 2.03", "C 0.09 5.58 1.96", "C -0.78 4.50 1.94", "C -0.30 3.19 1.99", "H 1.48 1.97 2.06", "H 3.03 3.89 2.08", "H 2.15 6.20 2.02", "H -0.29 6.59 1.88", "H -1.85 4.68 1.85", "C -4.11 1.45 1.78", "O -2.92 2.23 1.53", "H -4.96 2.13 1.73", "H -4.21 0.69 1.01", "H -4.07 0.99 2.77", "C -1.34 -0.90 1.82", "O -0.81 0.40 1.51", "H -0.60 -1.64 1.50", "H -2.25 -1.08 1.25", "H -1.52 -1.00 2.89", "C -2.21 2.31 4.66", "O -1.71 1.36 3.72", "H -1.51 3.13 4.80", "H -3.18 2.71 4.33", "H -2.35 1.79 5.61"], "nearest_atoms_of_the_slab": ["H 0.00 0.00 0.00", "H -3.47 3.02 0.01", "H 1.18 4.85 0.00", "O -5.68 0.88 -1.04", "O -2.75 0.32 -1.04", "O 0.17 -0.22 -0.94", "O -1.78 -2.50 -1.04", "O -3.70 3.14 -0.94", "H -4.74 -1.97 0.03", "O -1.77 5.40 -1.04", "O 1.16 4.83 -0.97", "O 0.18 7.66 -1.04", "O -0.80 2.57 -1.05", "O 2.13 2.01 -1.05", "Ti -4.36 -0.17 -2.07", "O -4.71 -1.94 -0.93", "O 4.09 4.27 -1.04", "O 3.11 7.09 -1.04", "O 1.16 -3.07 -1.04", "Ti -1.52 -0.83 -2.07", "H -2.76 8.23 0.03", "O -6.66 3.71 -1.04", "Ti -2.37 1.96 -2.09", "Ti -5.43 2.56 -2.04", "H 5.07 1.43 0.03"]}}, "as_the_other_functionals_relaxed_it": {"rev-vdW-DF2": {"lattice_longer_by_percent": 0.1, "distance_from_its_C_to_H_ang": 2.12}, "vdW-DF2": {"lattice_longer_by_percent": 2.5, "distance_from_its_C_to_H_ang": 2.22}}, "orbital_levels_from_the_vacuum_eV": {"about": "An empty level within 1.2 eV of the vacuum is left out.", "r²SCAN+rVV10": {"free_adsorbate": {"highest_filled": -6.49, "lowest_empty": -1.35}}}, "runs_below": "They are those on the slab with its adsorbate, and any that ran out of memory. The references' had like inputs, and are left out with their warnings. The first steps were stopped after six on purpose, which the DFT code can call a failure.", "run_times": ["run in the DFT code that needed more memory, 2 runs: 260 to 358 s each on 8 vCPUs (AMD EPYC).", "relaxations with a learned potential, and not DFT (223 atoms): 85 s on one shared H100.", "search for poses with the learned potential PET-MAD-S 1.6.0 and D3 (223 atoms): 3,757 s on 16 vCPUs (AMD EPYC).", "r²SCAN+rVV10 first steps from several poses in the DFT code, 3 runs (223 atoms): 1,295 to 2,468 s each on 16 vCPUs (AMD EPYC).", "r²SCAN+rVV10 relaxation, 3 runs (223 atoms): 250 to 2,329 s each on 16 vCPUs (AMD EPYC).", "r²SCAN+rVV10 single point, 2 runs (223 atoms): 566 to 749 s each on 32 vCPUs (AMD EPYC).", "rev-vdW-DF2 relaxation (223 atoms): 1,263 s on 16 vCPUs (AMD EPYC).", "rev-vdW-DF2 single point (223 atoms): 175 s on 32 vCPUs (AMD EPYC).", "vdW-DF2 relaxation (223 atoms): 2,112 s on 16 vCPUs (AMD EPYC).", "vdW-DF2 single point (223 atoms): 234 s on 32 vCPUs (AMD EPYC)."]}